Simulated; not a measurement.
{"formula": "PaPo2", "space_group": "Immm", "property": "orbital make-up of the electronic states", "method": {"name": "r²SCAN+rVV10, with Löwdin's projections of the states", "program": "our DFT code", "known_error": "In our tests on 61 crystals, our DFT code and VASP agreed within 0.05 eV on a centre and 1 point on a share nine times in ten, but another choice of orbitals often changes a share by 10 to 60% of itself, and typically moves a centre by 0.1 eV, or by 0.3 for an early metal's d and 0.7 for a metal's p."}, "notes": ["Our DFT code projects the states on free atoms' orbitals, made orthogonal by Löwdin's method, and our own script averages over energy, so counts and shares are approximate.", "A shell's centre is the mean energy of the middle 80% of its filled states, over all its element's atoms, and its marks are the means around their 10% and 90% points. Its count includes its share of the bonds, so a formally empty shell has one too.", "Energies are from the Fermi level, and states are counted down to −12 eV, or −17 for Pa 6d and Po 6p. A shell may have gaps between its marks, so its centre is a mean and needn't be a level. Weight in a distant band can pull a mark far out, and the centre too.", "In reality the 5f states of Pa are much changed by spin–orbit coupling and by correlation, which are left out, so their figures are only a rough guide.", "Densities of states are of both spins, and are converged to about 5%, except beside narrow peaks and in dips. Those at the Fermi level are averaged over about 0.1 eV, so beside a steep edge they take in its tail.", "The rest of the states lies in shells that aren't named, such as most elements' outer s, or in no orbital, as between the atoms. Most metals' empty p shells aren't projected on, so their neighbours' counts and shares take in part of that weight.", "The d shell of Pa is wide enough to take in part of the neighbours' states, so its weight in the filled states and at the Fermi level can be too high.", "These states are calculated without spin–orbit coupling, which would split Po 6p.", "The remaining notes are on the crystal's structure and ground state.", "Nearly all the compounds of Po from which the hull is built are copies of like elements' compounds, so a missing competing phase is likelier than usual.", "Few compounds of Pa have been made, so a missing competing phase is likelier than usual.", "A partly filled 5f shell has several states in r²SCAN, and a calculation can end in one that is up to 0.1 eV per atom above the lowest, with another gap and another ranking of the magnetic orders. In our tests, r²SCAN's volumes for metals with moments on uranium, plutonium or americium ran from 6% too small to 15% too large.", "The ground state's moments on protactinium are the spins alone, without the orbital moments that spin–orbit coupling brings. The real moments on protactinium, and their order, may be quite different, and in many such metals they vanish.", "DFT can miss strong correlation in the 5f bands of protactinium, so the real states at the Fermi level may be quite different.", "r²SCAN+rVV10 can give a metal moments that are too large, or that the real one lacks, and can choose the wrong order."], "caution": "The crystal's structure or ground state is in some doubt; see the notes after the results.", "values": {"filled_shells": {"Pa 6d": {"electrons_per_atom": 2.7, "centre_eV": -3.34, "lower_mark_eV": -10.5, "upper_mark_eV": -1.2}, "Pa 5f": {"electrons_per_atom": 1.8, "centre_eV": -0.76, "lower_mark_eV": -2.6, "upper_mark_eV": -0.1}, "Po 6p": {"electrons_per_atom": 4.1, "centre_eV": -2.99, "lower_mark_eV": -4.9, "upper_mark_eV": -1.5}}, "states_at_the_fermi_level_per_eV_per_atom": 0.51, "mean_states_per_eV_per_atom_in_ranges_from_the_fermi_level": {"−1.5 to 0 eV": 0.58, "−0.3 to 0 eV": 0.94, "0 to 0.3 eV": 0.77, "0 to 1.5 eV": 2.08}, "shares_at_the_fermi_level_percent": {"Pa 5f": 78, "Po 6p": 10, "Pa 6d": 10, "the rest": 2}, "states_at_the_fermi_level_per_eV_per_atom_of_its_element": {"Pa 6d": 0.15, "Pa 5f": 1.19, "Po 6p": 0.077}}, "structure": {"cell": {"a": 4.253, "b": 6.506, "c": 14.47}, "sites": [["Pa", "4i", 0, 0, 0.3683], ["Po", "4g", 0, 0.2476, 0], ["Po", "4j", 0.5, 0, 0.2028]], "relaxed_in": "r²SCAN+rVV10", "starting_structure": "a guess, made by putting other elements into another crystal's structure, with its cell estimated from like compounds, by learned potentials and a fit to DFT's volumes"}, "ground_state": {"method": "r²SCAN+rVV10", "program": "our DFT code", "energy_above_hull_meV_per_atom": 0, "magnetic_order": "antiferromagnetic", "kind_of_order_is_decided_in_this_method": false}, "notes_on_the_results": {"notes": ["Within 1.5 eV of the Fermi level the density of states, per eV and atom and averaged over about 0.1 eV, is highest (4.60) at +1.40 eV. Within 1.5 eV of the Fermi level it is lowest (0.30) at −1.00 eV.", "The remaining notes are on the crystal's structure and ground state.", "Rough estimates put some other structures of this formula higher. They rest partly on a stored DFT result in our DFT code's r²SCAN+D4, shifted by a fit to the scale of our DFT code's r²SCAN+rVV10, and partly on structures that a learned potential relaxed, and DFT didn't.", "The magnetic order is undecided, since the lowest states are too close to rank with confidence.", "Spin–orbit coupling takes the ground state's density of states at the Fermi level from 0.51 to 0.72 per eV per atom. So large a change may come from a sharp peak, and is then unreliable."]}, "run_times": {"this_property": ["Our DFT code, r²SCAN+rVV10 single point with density of states (12 atoms, 9×9×9 k-mesh, 16×16×16 k-mesh for the density of states, spin-polarised): 5.2 min on 16 vCPUs (AMD EPYC)."]}}